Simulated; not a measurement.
{"series": "a molecule that passivates one dangling bond and frees an H atom (at H120, a dangling bond on Si, backed by two Si and one O) in a stack of Al₂O₃ on Si(001), by the molecule", "what_changes": "the molecule", "about": "These values are gathered from the members' own records, and the series may have further members that aren't given here. A pair of members is compared in the methods that have both. The methods disagree on it if two put it in opposite orders, each by more than any stated margin, and it's otherwise too close to tell if one is within that margin. Signs are counted likewise. A percentage is null where the mean size is within the margin. Agreement between methods doesn't show that they're right.", "quantities": [{"quantity": "the barrier from the start, in eV", "methods_and_checks": ["Plane-wave PAW DFT, with waves that fade out about a cutoff of 510 eV and end at 561, the one k-point (¼, ¼, ¼) and 0.01 eV of Gaussian smearing. A learned potential proposed each route, and r²SCAN and HSE06 each relaxed its ends and its elastic band, unless a member's note says otherwise. The other hybrids are single points on HSE06's path, and the other functionals on r²SCAN's. Each member has its own lowest route, so the partner atoms can differ, as well as what the series changes. A route has a start and an end. Each is this route's own local minimum, with the reactants or the products side by side, and their lowest form can lie well under it. A site alone was relaxed once from the clean stack's structure, with no search for lower forms. Against 10 measured activation energies of H₂'s reaction with dangling bonds and of the H's loss, with zero-point terms, HSE06 was 0.35 eV off on average (16% of their size). That missed our marks, but beat predicting no change between like cases. The others' mean misses were: HISS 0.36 eV (17%), r²SCAN 0.39 eV (18%). At the Si and Ge of a channel, its barriers counted from H₂ in the gas were on average 0.33 eV too low (21%), and its energies to free an H atom 0.48 eV too high (18%). Some of the measured barriers count from H₂ dissolved in the oxide, which could move that first error by 0.1 eV (6%) either way. Those are all in Si, SiGe, SiC or SiO₂, and no other material's, passivant's or step's energy was checked. On Al₂O₃ on Si(001): The disorder of so small a cell leaves a built-in field of about 0.7 V/nm in the film, in HSE06, which shifts its levels with depth."], "members": [{"member": "HCl", "note": "In HSE06 and r²SCAN the H that is given off ends bonded to Si11, and not as a free atom. In HSE06 and r²SCAN the program warned that an end may lie above its minimum, which would make the barrier from it too low. In HSE06 the path passes a well of at least 0.24 eV, so it is more than one step, and only one of its tops was climbed. In r²SCAN the path from the start has to climb at least 0.64 eV out of a well past the top, which is more than its barrier. So no rate is given that way. In r²SCAN the path passes a well of at least 0.64 eV, so it is more than one step, and only one of its tops was climbed. In r²SCAN the path dips at least 0.10 eV under its start on that side of the top, so the barrier from that dip is higher. In r²SCAN the path dips at least 0.25 eV under its end on that side of the top, so the barrier from that dip is higher.", "HSE06": 0.17, "HISS": 0.07, "LC-ωPBE": 0.03, "r²SCAN": 0.17, "r²SCAN+rVV10": 0.17, "RPBE": 0.32}, {"member": "HF", "note": "In HSE06 and r²SCAN the H that is given off ends bonded to Si13, and not as a free atom. In HSE06 and r²SCAN the program warned that an end may lie above its minimum, which would make the barrier from it too low. In HSE06 the path passes a well of at least 0.51 eV, so it is more than one step, and only one of its tops was climbed. In HSE06 the path dips at least 0.47 eV under its start on that side of the top, so the barrier from that dip is higher. In r²SCAN the path passes a well of at least 0.21 eV, so it is more than one step, and only one of its tops was climbed. In r²SCAN the path dips at least 0.10 eV under its start on that side of the top, so the barrier from that dip is higher.", "HSE06": 1.12, "HISS": 1.26, "LC-ωPBE": 1.36, "r²SCAN": 1.07, "r²SCAN+rVV10": 1.06, "RPBE": 0.96}, {"member": "H₂", "note": "In HSE06 and r²SCAN the H that is given off ends bonded to Si5, and not as a free atom.", "HSE06": 0.93, "HISS": 0.96, "LC-ωPBE": 0.93, "r²SCAN": 0.89, "r²SCAN+rVV10": 0.89, "RPBE": 0.79}, {"member": "H₂O", "note": "In HSE06 the molecule starts bonded to Al145, 0.89 eV under the separated parts, so the barrier from the start includes freeing it from there. In HSE06 and r²SCAN the H that is given off ends bonded to Si5, and not as a free atom. In HSE06 the program warned that an end may lie above its minimum, which would make the barrier from it too low. The two paths differ in whether O227–Al253 changes, so some of the functionals' spread may come from that."}]}, {"quantity": "the reverse barrier, in eV", "methods_and_checks": ["Plane-wave PAW DFT, with waves that fade out about a cutoff of 510 eV and end at 561, the one k-point (¼, ¼, ¼) and 0.01 eV of Gaussian smearing. A learned potential proposed each route, and r²SCAN and HSE06 each relaxed its ends and its elastic band, unless a member's note says otherwise. The other hybrids are single points on HSE06's path, and the other functionals on r²SCAN's. Each member has its own lowest route, so the partner atoms can differ, as well as what the series changes. A route has a start and an end. Each is this route's own local minimum, with the reactants or the products side by side, and their lowest form can lie well under it. A site alone was relaxed once from the clean stack's structure, with no search for lower forms. Against 10 measured activation energies of H₂'s reaction with dangling bonds and of the H's loss, with zero-point terms, HSE06 was 0.35 eV off on average (16% of their size). That missed our marks, but beat predicting no change between like cases. The others' mean misses were: HISS 0.36 eV (17%), r²SCAN 0.39 eV (18%). At the Si and Ge of a channel, its barriers counted from H₂ in the gas were on average 0.33 eV too low (21%), and its energies to free an H atom 0.48 eV too high (18%). Some of the measured barriers count from H₂ dissolved in the oxide, which could move that first error by 0.1 eV (6%) either way. Those are all in Si, SiGe, SiC or SiO₂, and no other material's, passivant's or step's energy was checked. On Al₂O₃ on Si(001): The disorder of so small a cell leaves a built-in field of about 0.7 V/nm in the film, in HSE06, which shifts its levels with depth."], "members": [{"member": "HCl", "note": "In HSE06 and r²SCAN the H that is given off ends bonded to Si11, and not as a free atom. In HSE06 and r²SCAN the program warned that an end may lie above its minimum, which would make the barrier from it too low. In HSE06 the path passes a well of at least 0.24 eV, so it is more than one step, and only one of its tops was climbed. In r²SCAN the path from the start has to climb at least 0.64 eV out of a well past the top, which is more than its barrier. So no rate is given that way. In r²SCAN the path passes a well of at least 0.64 eV, so it is more than one step, and only one of its tops was climbed. In r²SCAN the path dips at least 0.10 eV under its start on that side of the top, so the barrier from that dip is higher. In r²SCAN the path dips at least 0.25 eV under its end on that side of the top, so the barrier from that dip is higher.", "HSE06": 1.31, "HISS": 1.4, "LC-ωPBE": 1.4, "r²SCAN": 1.37, "r²SCAN+rVV10": 1.35, "RPBE": 1.23}, {"member": "HF", "note": "In HSE06 and r²SCAN the H that is given off ends bonded to Si13, and not as a free atom. In HSE06 and r²SCAN the program warned that an end may lie above its minimum, which would make the barrier from it too low. In HSE06 the path passes a well of at least 0.51 eV, so it is more than one step, and only one of its tops was climbed. In HSE06 the path dips at least 0.47 eV under its start on that side of the top, so the barrier from that dip is higher. In r²SCAN the path passes a well of at least 0.21 eV, so it is more than one step, and only one of its tops was climbed. In r²SCAN the path dips at least 0.10 eV under its start on that side of the top, so the barrier from that dip is higher.", "HISS": 2.0, "LC-ωPBE": 2.03, "r²SCAN": 1.87, "RPBE": 1.63}, {"member": "NH₃", "note": "In HSE06 and r²SCAN the step between the relaxed ends differs from its name, as Si2–N256 is bonded at both ends. In HSE06 and r²SCAN the H that is given off ends bonded to Si13, and not as a free atom. The two paths differ in whether O227–Al253 changes, so some of the functionals' spread may come from that.", "HSE06": 1.03, "HISS": 1.15, "LC-ωPBE": 1.21, "r²SCAN": 1.02, "r²SCAN+rVV10": 1.01, "RPBE": 0.87}]}, {"quantity": "the reaction energy, in eV", "methods_and_checks": ["Plane-wave PAW DFT, with waves that fade out about a cutoff of 510 eV and end at 561, the one k-point (¼, ¼, ¼) and 0.01 eV of Gaussian smearing. A learned potential proposed each route, and r²SCAN and HSE06 each relaxed its ends and its elastic band, unless a member's note says otherwise. The other hybrids are single points on HSE06's path, and the other functionals on r²SCAN's. Each member has its own lowest route, so the partner atoms can differ, as well as what the series changes. A route has a start and an end. Each is this route's own local minimum, with the reactants or the products side by side, and their lowest form can lie well under it. A site alone was relaxed once from the clean stack's structure, with no search for lower forms. Against 10 measured activation energies of H₂'s reaction with dangling bonds and of the H's loss, with zero-point terms, HSE06 was 0.35 eV off on average (16% of their size). That missed our marks, but beat predicting no change between like cases. The others' mean misses were: HISS 0.36 eV (17%), r²SCAN 0.39 eV (18%). At the Si and Ge of a channel, its barriers counted from H₂ in the gas were on average 0.33 eV too low (21%), and its energies to free an H atom 0.48 eV too high (18%). Some of the measured barriers count from H₂ dissolved in the oxide, which could move that first error by 0.1 eV (6%) either way. Those are all in Si, SiGe, SiC or SiO₂, and no other material's, passivant's or step's energy was checked. On Al₂O₃ on Si(001): The disorder of so small a cell leaves a built-in field of about 0.7 V/nm in the film, in HSE06, which shifts its levels with depth."], "members": [{"member": "HCl", "note": "In HSE06 and r²SCAN the H that is given off ends bonded to Si11, and not as a free atom. In HSE06 and r²SCAN the program warned that an end may lie above its minimum, which would make the barrier from it too low. In HSE06 the path passes a well of at least 0.24 eV, so it is more than one step, and only one of its tops was climbed. In r²SCAN the path from the start has to climb at least 0.64 eV out of a well past the top, which is more than its barrier. So no rate is given that way. In r²SCAN the path passes a well of at least 0.64 eV, so it is more than one step, and only one of its tops was climbed. In r²SCAN the path dips at least 0.10 eV under its start on that side of the top, so the barrier from that dip is higher. In r²SCAN the path dips at least 0.25 eV under its end on that side of the top, so the barrier from that dip is higher.", "HSE06": -1.15, "HISS": -1.33, "LC-ωPBE": -1.38, "r²SCAN": -1.21, "r²SCAN+rVV10": -1.18, "RPBE": -0.9}, {"member": "HF", "note": "In HSE06 and r²SCAN the H that is given off ends bonded to Si13, and not as a free atom. In HSE06 and r²SCAN the program warned that an end may lie above its minimum, which would make the barrier from it too low. In HSE06 the path passes a well of at least 0.51 eV, so it is more than one step, and only one of its tops was climbed. In HSE06 the path dips at least 0.47 eV under its start on that side of the top, so the barrier from that dip is higher. In r²SCAN the path passes a well of at least 0.21 eV, so it is more than one step, and only one of its tops was climbed. In r²SCAN the path dips at least 0.10 eV under its start on that side of the top, so the barrier from that dip is higher.", "HSE06": -0.7, "HISS": -0.73, "LC-ωPBE": -0.66, "r²SCAN": -0.8, "RPBE": -0.67}]}, {"quantity": "the top's height over the separated reactants, with the site neutral, any molecule in the gas and any carrier at the band edge of Si, in eV", "methods_and_checks": ["Plane-wave PAW DFT, with waves that fade out about a cutoff of 510 eV and end at 561, the one k-point (¼, ¼, ¼) and 0.01 eV of Gaussian smearing. A learned potential proposed each route, and r²SCAN and HSE06 each relaxed its ends and its elastic band, unless a member's note says otherwise. The other hybrids are single points on HSE06's path, and the other functionals on r²SCAN's. Each member has its own lowest route, so the partner atoms can differ, as well as what the series changes. A route has a start and an end. Each is this route's own local minimum, with the reactants or the products side by side, and their lowest form can lie well under it. A site alone was relaxed once from the clean stack's structure, with no search for lower forms. Against 10 measured activation energies of H₂'s reaction with dangling bonds and of the H's loss, with zero-point terms, HSE06 was 0.35 eV off on average (16% of their size). That missed our marks, but beat predicting no change between like cases. The others' mean misses were: HISS 0.36 eV (17%), r²SCAN 0.39 eV (18%). At the Si and Ge of a channel, its barriers counted from H₂ in the gas were on average 0.33 eV too low (21%), and its energies to free an H atom 0.48 eV too high (18%). Some of the measured barriers count from H₂ dissolved in the oxide, which could move that first error by 0.1 eV (6%) either way. Those are all in Si, SiGe, SiC or SiO₂, and no other material's, passivant's or step's energy was checked. On Al₂O₃ on Si(001): The disorder of so small a cell leaves a built-in field of about 0.7 V/nm in the film, in HSE06, which shifts its levels with depth."], "members": [{"member": "HCl", "note": "In HSE06 and r²SCAN the H that is given off ends bonded to Si11, and not as a free atom. In HSE06 and r²SCAN the program warned that an end may lie above its minimum, which would make the barrier from it too low. In HSE06 the path passes a well of at least 0.24 eV, so it is more than one step, and only one of its tops was climbed. In r²SCAN the path from the start has to climb at least 0.64 eV out of a well past the top, which is more than its barrier. So no rate is given that way. In r²SCAN the path passes a well of at least 0.64 eV, so it is more than one step, and only one of its tops was climbed. In r²SCAN the path dips at least 0.10 eV under its start on that side of the top, so the barrier from that dip is higher. In r²SCAN the path dips at least 0.25 eV under its end on that side of the top, so the barrier from that dip is higher.", "HSE06": 1.05, "HISS": 1.01, "LC-ωPBE": 1.03, "r²SCAN": 0.82, "r²SCAN+rVV10": 0.51, "RPBE": 1.63}, {"member": "HF", "note": "In HSE06 and r²SCAN the H that is given off ends bonded to Si13, and not as a free atom. In HSE06 and r²SCAN the program warned that an end may lie above its minimum, which would make the barrier from it too low. In HSE06 the path passes a well of at least 0.51 eV, so it is more than one step, and only one of its tops was climbed. In HSE06 the path dips at least 0.47 eV under its start on that side of the top, so the barrier from that dip is higher. In r²SCAN the path passes a well of at least 0.21 eV, so it is more than one step, and only one of its tops was climbed. In r²SCAN the path dips at least 0.10 eV under its start on that side of the top, so the barrier from that dip is higher.", "HSE06": 1.06, "HISS": 1.18, "LC-ωPBE": 1.28, "r²SCAN": 0.82, "r²SCAN+rVV10": 0.65, "RPBE": 1.22}, {"member": "H₂", "note": "In HSE06 and r²SCAN the H that is given off ends bonded to Si5, and not as a free atom.", "HSE06": 1.06, "HISS": 1.05, "LC-ωPBE": 1.05, "r²SCAN": 0.97, "r²SCAN+rVV10": 0.87, "RPBE": 1.22}, {"member": "H₂O", "note": "In HSE06 the molecule starts bonded to Al145, 0.89 eV under the separated parts, so the barrier from the start includes freeing it from there. In HSE06 and r²SCAN the H that is given off ends bonded to Si5, and not as a free atom. In HSE06 the program warned that an end may lie above its minimum, which would make the barrier from it too low. The two paths differ in whether O227–Al253 changes, so some of the functionals' spread may come from that.", "LC-ωPBE": 0.9}, {"member": "NH₃", "note": "In HSE06 and r²SCAN the step between the relaxed ends differs from its name, as Si2–N256 is bonded at both ends. In HSE06 and r²SCAN the H that is given off ends bonded to Si13, and not as a free atom. The two paths differ in whether O227–Al253 changes, so some of the functionals' spread may come from that.", "HSE06": 0.88, "HISS": 1.0, "r²SCAN": 0.57, "r²SCAN+rVV10": 0.3, "RPBE": 1.21}]}, {"quantity": "the reaction energy between the separated reactants and products, in eV", "methods_and_checks": ["Plane-wave PAW DFT, with waves that fade out about a cutoff of 510 eV and end at 561, the one k-point (¼, ¼, ¼) and 0.01 eV of Gaussian smearing. A learned potential proposed each route, and r²SCAN and HSE06 each relaxed its ends and its elastic band, unless a member's note says otherwise. The other hybrids are single points on HSE06's path, and the other functionals on r²SCAN's. Each member has its own lowest route, so the partner atoms can differ, as well as what the series changes. A route has a start and an end. Each is this route's own local minimum, with the reactants or the products side by side, and their lowest form can lie well under it. A site alone was relaxed once from the clean stack's structure, with no search for lower forms. Against 10 measured activation energies of H₂'s reaction with dangling bonds and of the H's loss, with zero-point terms, HSE06 was 0.35 eV off on average (16% of their size). That missed our marks, but beat predicting no change between like cases. The others' mean misses were: HISS 0.36 eV (17%), r²SCAN 0.39 eV (18%). At the Si and Ge of a channel, its barriers counted from H₂ in the gas were on average 0.33 eV too low (21%), and its energies to free an H atom 0.48 eV too high (18%). Some of the measured barriers count from H₂ dissolved in the oxide, which could move that first error by 0.1 eV (6%) either way. Those are all in Si, SiGe, SiC or SiO₂, and no other material's, passivant's or step's energy was checked. On Al₂O₃ on Si(001): The disorder of so small a cell leaves a built-in field of about 0.7 V/nm in the film, in HSE06, which shifts its levels with depth."], "members": [{"member": "HCl", "note": "In HSE06 and r²SCAN the H that is given off ends bonded to Si11, and not as a free atom. In HSE06 and r²SCAN the program warned that an end may lie above its minimum, which would make the barrier from it too low. In HSE06 the path passes a well of at least 0.24 eV, so it is more than one step, and only one of its tops was climbed. In r²SCAN the path from the start has to climb at least 0.64 eV out of a well past the top, which is more than its barrier. So no rate is given that way. In r²SCAN the path passes a well of at least 0.64 eV, so it is more than one step, and only one of its tops was climbed. In r²SCAN the path dips at least 0.10 eV under its start on that side of the top, so the barrier from that dip is higher. In r²SCAN the path dips at least 0.25 eV under its end on that side of the top, so the barrier from that dip is higher.", "HSE06": 0.43, "HISS": 0.31, "LC-ωPBE": 0.28, "r²SCAN": 0.31, "r²SCAN+rVV10": 0.08, "RPBE": 1.0}, {"member": "HF", "note": "In HSE06 and r²SCAN the H that is given off ends bonded to Si13, and not as a free atom. In HSE06 and r²SCAN the program warned that an end may lie above its minimum, which would make the barrier from it too low. In HSE06 the path passes a well of at least 0.51 eV, so it is more than one step, and only one of its tops was climbed. In HSE06 the path dips at least 0.47 eV under its start on that side of the top, so the barrier from that dip is higher. In r²SCAN the path passes a well of at least 0.21 eV, so it is more than one step, and only one of its tops was climbed. In r²SCAN the path dips at least 0.10 eV under its start on that side of the top, so the barrier from that dip is higher.", "HSE06": -0.11, "HISS": -0.24, "LC-ωPBE": -0.28, "r²SCAN": -0.2, "r²SCAN+rVV10": -0.28, "RPBE": 0.22}, {"member": "H₂", "note": "In HSE06 and r²SCAN the H that is given off ends bonded to Si5, and not as a free atom.", "HSE06": 1.04, "HISS": 0.95, "LC-ωPBE": 0.91, "r²SCAN": 1.16, "r²SCAN+rVV10": 1.13, "RPBE": 1.3}], "agreement": {"margin": 0.05, "all methods": {"on_each_member's_sign": {"agree": 2, "disagree": 1}, "on_each_pair's_order": {"agree": 3, "disagree": 0}}, "HISS against HSE06": {"on_each_member's_sign": {"agree": 3, "disagree": 0}, "on_each_pair's_order": {"agree": 3, "disagree": 0}, "mean_difference": -0.113, "mean_absolute_difference_as_percent_of_the_mean_size": 21.5, "mean_absolute_difference_in_changes_between_members_as_percent_of_their_mean_size": 3.5}, "LC-ωPBE against HSE06": {"on_each_member's_sign": {"agree": 3, "disagree": 0}, "on_each_pair's_order": {"agree": 3, "disagree": 0}, "mean_difference": -0.15, "mean_absolute_difference_as_percent_of_the_mean_size": 28.5, "mean_absolute_difference_in_changes_between_members_as_percent_of_their_mean_size": 3.5}, "r²SCAN against HSE06": {"on_each_member's_sign": {"agree": 3, "disagree": 0}, "on_each_pair's_order": {"agree": 3, "disagree": 0}, "mean_difference": -0.03, "mean_absolute_difference_as_percent_of_the_mean_size": 20.9, "mean_absolute_difference_in_changes_between_members_as_percent_of_their_mean_size": 20.9}, "r²SCAN+rVV10 against HSE06": {"on_each_member's_sign": {"agree": 3, "disagree": 0}, "on_each_pair's_order": {"agree": 3, "disagree": 0}, "mean_difference": -0.143, "mean_absolute_difference_as_percent_of_the_mean_size": 38.6, "mean_absolute_difference_in_changes_between_members_as_percent_of_their_mean_size": 38.3}, "RPBE against HSE06": {"on_each_member's_sign": {"agree": 2, "disagree": 1}, "on_each_pair's_order": {"agree": 3, "disagree": 0}, "mean_difference": 0.387, "mean_absolute_difference_as_percent_of_the_mean_size": 73.4, "mean_absolute_difference_in_changes_between_members_as_percent_of_their_mean_size": 27.0}}}]}